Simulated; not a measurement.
{"series": "Knocking Hf, kicked with any ligands of its own, off hydroxylated monoclinic HfO₂(-111), with 2.3 terminal OH and 2.3 bridging OH per nm², along the normal, after a modification (OH replaced by Cl)", "what_changes": "the coverage, and with it the site", "about": "These values are gathered from the members' own records, and the series may have further members that aren't given here. A pair of members is compared in the methods that have both. The methods disagree on it if two put it in opposite orders, each by more than any stated margin, and it's otherwise too close to tell if one is within that margin. Signs are counted likewise. A percentage is null where the mean size is within the margin. Agreement between methods doesn't show that they're right.", "quantities": [{"quantity": "the least kick that takes it off, in eV", "methods_and_checks": ["Molecular dynamics in r²SCAN in VASP, on few k-points, with each threshold found to within 3%. Where surfaces are compared, each has one site, chosen for its few bonds to the host, and beside a foreign atom if any is. It needn't be the easiest site. A group's atoms all get the same velocity, and the threshold for a recoil of just one of them could be quite different. A sample was searched again in other functionals. Three thresholds in r²SCAN were checked against electron-beam damage. A threshold's largest part is the energy to free an atom, which was checked by 24 elements' cohesive energies, without zero-point or spin–orbit terms. In r²SCAN those are a mean of 0.36 eV (6%) off, and the differences between elements 0.51 eV (25%), of which 94% have the right sign. The three thresholds meet the marks that were set beforehand, and those differences miss theirs, of 20%. Neither check has a surface of this sort, so it's unchecked."], "members": [{"member": "none: Hf from atom 105, with 6 bonds to O", "note": "HfO₂(OH) leaves. After a weaker kick it comes back while moving fast sideways, and might then bounce off. Its own record lists doubts.", "r²SCAN": 21.5}, {"member": "1 in the cell, or 0.8 per nm²: Hf from atom 105, with 7 bonds to Cl and O", "note": "HfClO(OH) leaves. Its own record lists doubts.", "r²SCAN": 23.1}, {"member": "4 in the cell, or 3.1 per nm²: Hf from atom 107, with 7 bonds to Cl and O", "note": "HfCl₂O leaves. Its own record lists doubts.", "r²SCAN": 19.8}]}, {"quantity": "the frozen removal energy, in eV", "methods_and_checks": ["In VASP, on few k-points. The energy to take the kicked atoms far away with every atom frozen, theirs and the slab's, as single points on the r²SCAN structure. The slab and the free atoms are each neutral, and each the lowest that a few starting spins led to. The other methods start from r²SCAN's electronic states, and only rVV10 has long-range dispersion. Nothing relaxes, so it's more than a desorption energy. It can't be measured."], "members": [{"member": "none: Hf from atom 105, with 6 bonds to O", "note": "Its own record lists doubts.", "r²SCAN": 24.6, "r²SCAN+rVV10": 24.93, "PBEsol": 24.55, "RPBE": 22.16, "HSE06": 24.7}, {"member": "1 in the cell, or 0.8 per nm²: Hf from atom 105, with 7 bonds to Cl and O", "note": "Its own record lists doubts.", "r²SCAN": 24.94, "r²SCAN+rVV10": 25.27, "PBEsol": 24.84, "RPBE": 22.47, "HSE06": 25.07}, {"member": "4 in the cell, or 3.1 per nm²: Hf from atom 107, with 7 bonds to Cl and O", "note": "Its own record lists doubts.", "r²SCAN": 24.49, "r²SCAN+rVV10": 24.83, "PBEsol": 24.43, "RPBE": 22.02, "HSE06": 24.66}], "agreement": {"margin": 0.1, "all methods": {"on_each_member's_sign": {"agree": 3, "disagree": 0}, "on_each_pair's_order": {"agree": 2, "disagree": 0, "too_close_to_tell": 1}}, "r²SCAN+rVV10 against r²SCAN": {"on_each_member's_sign": {"agree": 3, "disagree": 0}, "on_each_pair's_order": {"agree": 2, "disagree": 0, "too_close_to_tell": 1}, "mean_difference": 0.333, "mean_absolute_difference_as_percent_of_the_mean_size": 1.4, "mean_absolute_difference_in_changes_between_members_as_percent_of_their_mean_size": 2.2}, "PBEsol against r²SCAN": {"on_each_member's_sign": {"agree": 3, "disagree": 0}, "on_each_pair's_order": {"agree": 3, "disagree": 0}, "mean_difference": -0.07, "mean_absolute_difference_as_percent_of_the_mean_size": 0.3, "mean_absolute_difference_in_changes_between_members_as_percent_of_their_mean_size": 11.1}, "RPBE against r²SCAN": {"on_each_member's_sign": {"agree": 3, "disagree": 0}, "on_each_pair's_order": {"agree": 3, "disagree": 0}, "mean_difference": -2.46, "mean_absolute_difference_as_percent_of_the_mean_size": 10.0, "mean_absolute_difference_in_changes_between_members_as_percent_of_their_mean_size": 6.7}, "HSE06 against r²SCAN": {"on_each_member's_sign": {"agree": 3, "disagree": 0}, "on_each_pair's_order": {"agree": 2, "disagree": 0, "too_close_to_tell": 1}, "mean_difference": 0.133, "mean_absolute_difference_as_percent_of_the_mean_size": 0.5, "mean_absolute_difference_in_changes_between_members_as_percent_of_their_mean_size": 15.6}}}]}